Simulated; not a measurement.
{"formula": "AgMnInCl6", "space_group": "P4_2nm", "property": "magnetic ordering temperature, exchange couplings and magnons", "method": {"name": "r²SCAN+U (U = 1.7 eV on Mn) fit to collinear orders' energies, with a classical Monte Carlo", "program": "The DFT code and UppASD 6.0.2", "known_error": "On oxides and fluorides with a U it was mostly too low, and came within a quarter of the measured ordering temperature for 7 of 9 in our first test but only 1 of 11 in a second, where it gave 0.1 to 2 times the measured one, and it was far too high for a ferromagnetic iodide."}, "notes": ["These values belong to the calculated collinear order, which may well not be the real one, and another order would have others.", "The couplings are from the energies of collinear orders, with the relaxed crystal held. 12 runs were made, in cells of up to 36 atoms. The k-meshes have 12 to 32 points.", "The model leaves out anisotropy, which can hold a collinear order against a small gain.", "The Curie–Weiss temperature is much rougher than an ordering temperature, and can have the wrong sign where couplings compete.", "A coupling's neighbours are the number of such pairs that an atom of its first site has, on average.", "With the same couplings, quantum spins S would have mean-field and Curie–Weiss temperatures (S + 1)/S times as large as these classical ones.", "With a U the couplings and magnons may still be too strong. Classical spins order too low, which can hide that in the temperature.", "The remaining notes are on the crystal's structure and ground state.", "In our tests on five chlorides and bromides, the gap in r²SCAN with a U was up to 1.5 eV too narrow.", "r²SCAN+U can choose the wrong magnetic order, or give one to a crystal that really has none."], "caution": "Some of these results are doubtful; see the notes after them.", "values": {"neel_temperature_K": null, "mean_field_temperature_K": null, "curie_weiss_temperature_K": -12, "model_keeps_the_order": false, "magnon_bandwidth_meV": null, "mean_spins_with_what_they_induce_μB": {"Mn": 5.0}, "chief_couplings": [{"pair": "Mn–Mn", "distance_Å": 6.17, "neighbours": 4, "spins": "half opposed", "J_meV": -0.26}, {"pair": "Mn–Mn", "distance_Å": 7.24, "neighbours": 4, "spins": "half opposed", "J_meV": -0.18}, {"pair": "Mn–Mn", "distance_Å": 7.24, "neighbours": 4, "spins": "half opposed", "J_meV": -0.04}, {"pair": "Mn–Mn", "distance_Å": 8.73, "neighbours": 2, "spins": "opposed", "J_meV": -0.53}]}, "structure": {"cell": {"a": 6.173, "c": 11.542}, "sites": [["Ag", "2a", 0, 0, 0], ["Mn", "2a", 0, 0, 0.3304], ["In", "2a", 0, 0, 0.6667], ["Cl", "4c", 0.1875, 0.1875, 0.4993], ["Cl", "4c", 0.206, 0.206, 0.174], ["Cl", "4c", 0.2034, 0.2034, 0.823]], "relaxed_in": "r²SCAN+U (U = 1.7 eV on Mn)", "starting_structure": "a calculated one from the Alexandria database"}, "ground_state": {"method": "r²SCAN+U", "program": "dft", "energy_above_hull_meV_per_atom": 30, "magnetic_order": "antiferromagnetic"}, "notes_on_the_results": {"notes": ["They are fitted to E = −Σ J e·e over pairs of unit vectors, so a positive J favours parallel spins. There are 4 couplings, out to 8.7 Å, which take in those of longer bonds. The fit has no separate term for one bond within that reach, at 8.73 Å, so its coupling is either missing or taken in by others. The fit misses the energies by 0.01 meV per spin, where those energies span 2.0 meV per spin.", "All of one atom's couplings add up to: Mn +1.06 meV. In such a sum each counts as positive where it favours this order. In the model, parallel spins lie 2.0 meV per spin above this order, with the structure held.", "Cooled in UppASD, the model ends in a spiral or canted state, 0.09 meV per spin below this order. That gain is 14.2% of the cooled state's energy. In that state the Mn–Mn pairs at 6.17 Å that are parallel in this order have a mean cosine of −0.31, and the Mn–Mn pairs at 7.24 Å that are parallel in this order have a mean cosine of 0.00.", "In a classical Monte Carlo (UppASD) the cooled state orders at 1.1 K, against 4.8 K in mean field. Since that state isn't the collinear order that was calculated, neither of its temperatures is given as a value. Many other orders have almost the same energy, and the order in which the simulated sample began may only be frozen in, so the Monte Carlo's figure is an upper bound."]}, "run_times": {"this_property": ["r²SCAN+U single point, 10 runs (36 atoms, spin-polarised): from 12 s (16 k-points) to 41 s (18 k-points) on 16 vCPUs (Intel Xeon), summing to 3.9 min.", "r²SCAN+U single point, 2 runs (18 atoms, 32 k-points, spin-polarised): 37 to 49 s each on 4 vCPUs (Intel Xeon).", "UppASD, classical Heisenberg Monte Carlo temperature scan with the model's ground state (4 spins and 28 couplings per cell, supercells of some thousands of spins): 30 s on 16 vCPUs (AMD EPYC).", "Together these used 76 vCPU-minutes."]}}